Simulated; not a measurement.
{"series": "elimination from an adsorbed fragment, as the crystal changes (reaction: GeH₃* + H* → GeH₂* + H₂(g); face: (110); cover of the other sites: H; site: two bonded surface atoms)", "what_changes": "the crystal", "about": "These values are gathered from the members' own records, and the series may have further members that aren't given here. A pair of members is compared in the methods that have both. The methods disagree on it if two put it in opposite orders, each by more than any stated margin, and it's otherwise too close to tell if one is within that margin. Signs are counted likewise. A percentage is null where the mean size is within the margin. Agreement between methods doesn't show that they're right.", "quantities": [{"quantity": "the barrier from the lowest earlier minimum on the surface to the saddle, in eV", "methods_and_checks": ["Plane-wave PAW DFT on slabs in the DFT code, with no zero-point terms. A learned potential proposed the structures, r²SCAN+rVV10 converged them, and any other method is a single point on those. This sort of step hasn't been checked against measurements. Where 17 of our saddles' energies from the gas were set against experiments, mostly for small molecules on silicon and metals, r²SCAN+rVV10 was off by 0.38 eV on average (70% of their mean size), and too low in 16. On the same structures the error was 0.30 eV (55%) in rev-vdW-DF2, 0.28 eV (51%) in RPBE. RPBE has no dispersion term, so can put a state that dispersion binds, as it does a large adsorbed molecule, far too high. The methods' agreement is therefore also counted without it. A value “on a cluster” is a hybrid's on the slab, corrected to the named method on a cluster that is cut from it, and so isn't independent of that hybrid's."], "members": [{"member": "Ge, at two bonded surface atoms (Ge–GeH₃ and Ge–H)", "note": "Its own record lists a doubt.", "r²SCAN+rVV10": 1.93, "CCSD(T) on a cluster": 2.21, "HSE06-D3(BJ)": 1.94, "rev-vdW-DF2": 1.54, "RPBE": 1.65, "ωB97M-V on a cluster": 2.25}, {"member": "Si, at two bonded surface atoms (Si–GeH₃ and Si–H)", "note": "Its own record lists a doubt.", "r²SCAN+rVV10": 2.39, "HSE06-D3(BJ)": 2.36, "rev-vdW-DF2": 2.1, "RPBE": 2.19, "ωB97M-V on a cluster": 2.69}], "agreement": {"margin": 0.03, "all methods but CCSD(T) on a cluster and RPBE and ωB97M-V on a cluster": {"on_each_member's_sign": {"agree": 2, "disagree": 0}, "on_each_pair's_order": {"agree": 1, "disagree": 0}}, "all methods": {"on_each_member's_sign": {"agree": 2, "disagree": 0}, "on_each_pair's_order": {"agree": 1, "disagree": 0}}, "HSE06-D3(BJ) against r²SCAN+rVV10": {"on_each_member's_sign": {"agree": 2, "disagree": 0}, "on_each_pair's_order": {"agree": 1, "disagree": 0}, "mean_difference": -0.01, "mean_absolute_difference_as_percent_of_the_mean_size": 0.9, "mean_absolute_difference_in_changes_between_members_as_percent_of_their_mean_size": 8.7}, "rev-vdW-DF2 against r²SCAN+rVV10": {"on_each_member's_sign": {"agree": 2, "disagree": 0}, "on_each_pair's_order": {"agree": 1, "disagree": 0}, "mean_difference": -0.34, "mean_absolute_difference_as_percent_of_the_mean_size": 15.7, "mean_absolute_difference_in_changes_between_members_as_percent_of_their_mean_size": 21.7}, "RPBE against r²SCAN+rVV10": {"on_each_member's_sign": {"agree": 2, "disagree": 0}, "on_each_pair's_order": {"agree": 1, "disagree": 0}, "mean_difference": -0.24, "mean_absolute_difference_as_percent_of_the_mean_size": 11.1, "mean_absolute_difference_in_changes_between_members_as_percent_of_their_mean_size": 17.4}, "ωB97M-V on a cluster against r²SCAN+rVV10": {"on_each_member's_sign": {"agree": 2, "disagree": 0}, "on_each_pair's_order": {"agree": 1, "disagree": 0}, "mean_difference": 0.31, "mean_absolute_difference_as_percent_of_the_mean_size": 14.4, "mean_absolute_difference_in_changes_between_members_as_percent_of_their_mean_size": 4.3}}}, {"quantity": "the largest rise on the whole way from the reactants to the products, any desorption included, in eV", "methods_and_checks": ["Plane-wave PAW DFT on slabs in the DFT code, with no zero-point terms. A learned potential proposed the structures, r²SCAN+rVV10 converged them, and any other method is a single point on those. This sort of step hasn't been checked against measurements. Where 17 of our saddles' energies from the gas were set against experiments, mostly for small molecules on silicon and metals, r²SCAN+rVV10 was off by 0.38 eV on average (70% of their mean size), and too low in 16. On the same structures the error was 0.30 eV (55%) in rev-vdW-DF2, 0.28 eV (51%) in RPBE. RPBE has no dispersion term, so can put a state that dispersion binds, as it does a large adsorbed molecule, far too high. The methods' agreement is therefore also counted without it. A value “on a cluster” is a hybrid's on the slab, corrected to the named method on a cluster that is cut from it, and so isn't independent of that hybrid's."], "members": [{"member": "Ge, at two bonded surface atoms (Ge–GeH₃ and Ge–H)", "note": "Its own record lists a doubt.", "r²SCAN+rVV10": 1.93, "CCSD(T) on a cluster": 2.21, "HSE06-D3(BJ)": 1.94, "rev-vdW-DF2": 1.54, "RPBE": 1.65, "ωB97M-V on a cluster": 2.25}, {"member": "Si, at two bonded surface atoms (Si–GeH₃ and Si–H)", "note": "Its own record lists a doubt.", "r²SCAN+rVV10": 2.39, "HSE06-D3(BJ)": 2.41, "rev-vdW-DF2": 2.1, "RPBE": 2.19, "ωB97M-V on a cluster": 2.69}], "agreement": {"margin": 0.03, "all methods but CCSD(T) on a cluster and RPBE and ωB97M-V on a cluster": {"on_each_member's_sign": {"agree": 2, "disagree": 0}, "on_each_pair's_order": {"agree": 1, "disagree": 0}}, "all methods": {"on_each_member's_sign": {"agree": 2, "disagree": 0}, "on_each_pair's_order": {"agree": 1, "disagree": 0}}, "HSE06-D3(BJ) against r²SCAN+rVV10": {"on_each_member's_sign": {"agree": 2, "disagree": 0}, "on_each_pair's_order": {"agree": 1, "disagree": 0}, "mean_difference": 0.015, "mean_absolute_difference_as_percent_of_the_mean_size": 0.7, "mean_absolute_difference_in_changes_between_members_as_percent_of_their_mean_size": 2.2}, "rev-vdW-DF2 against r²SCAN+rVV10": {"on_each_member's_sign": {"agree": 2, "disagree": 0}, "on_each_pair's_order": {"agree": 1, "disagree": 0}, "mean_difference": -0.34, "mean_absolute_difference_as_percent_of_the_mean_size": 15.7, "mean_absolute_difference_in_changes_between_members_as_percent_of_their_mean_size": 21.7}, "RPBE against r²SCAN+rVV10": {"on_each_member's_sign": {"agree": 2, "disagree": 0}, "on_each_pair's_order": {"agree": 1, "disagree": 0}, "mean_difference": -0.24, "mean_absolute_difference_as_percent_of_the_mean_size": 11.1, "mean_absolute_difference_in_changes_between_members_as_percent_of_their_mean_size": 17.4}, "ωB97M-V on a cluster against r²SCAN+rVV10": {"on_each_member's_sign": {"agree": 2, "disagree": 0}, "on_each_pair's_order": {"agree": 1, "disagree": 0}, "mean_difference": 0.31, "mean_absolute_difference_as_percent_of_the_mean_size": 14.4, "mean_absolute_difference_in_changes_between_members_as_percent_of_their_mean_size": 4.3}}}, {"quantity": "the reaction energy, in eV", "methods_and_checks": ["Plane-wave PAW DFT on slabs in the DFT code, with no zero-point terms. A learned potential proposed the structures, r²SCAN+rVV10 converged them, and any other method is a single point on those. This sort of step hasn't been checked against measurements. Where 17 of our saddles' energies from the gas were set against experiments, mostly for small molecules on silicon and metals, r²SCAN+rVV10 was off by 0.38 eV on average (70% of their mean size), and too low in 16. On the same structures the error was 0.30 eV (55%) in rev-vdW-DF2, 0.28 eV (51%) in RPBE. RPBE has no dispersion term, so can put a state that dispersion binds, as it does a large adsorbed molecule, far too high. The methods' agreement is therefore also counted without it. A value “on a cluster” is a hybrid's on the slab, corrected to the named method on a cluster that is cut from it, and so isn't independent of that hybrid's."], "members": [{"member": "Ge, at two bonded surface atoms (Ge–GeH₃ and Ge–H)", "note": "Its own record lists a doubt. In rev-vdW-DF2 and RPBE another of its products lies lower.", "r²SCAN+rVV10": 1.46, "HSE06-D3(BJ)": 1.55, "rev-vdW-DF2": 1.31, "RPBE": 1.19}, {"member": "Si, at two bonded surface atoms (Si–GeH₃ and Si–H)", "note": "Its own record lists a doubt.", "r²SCAN+rVV10": 1.55, "HSE06-D3(BJ)": 1.63, "rev-vdW-DF2": 1.45, "RPBE": 1.29}], "agreement": {"margin": 0.03, "all methods but RPBE": {"on_each_member's_sign": {"agree": 2, "disagree": 0}, "on_each_pair's_order": {"agree": 1, "disagree": 0}}, "all methods": {"on_each_member's_sign": {"agree": 2, "disagree": 0}, "on_each_pair's_order": {"agree": 1, "disagree": 0}}, "HSE06-D3(BJ) against r²SCAN+rVV10": {"on_each_member's_sign": {"agree": 2, "disagree": 0}, "on_each_pair's_order": {"agree": 1, "disagree": 0}, "mean_difference": 0.085, "mean_absolute_difference_as_percent_of_the_mean_size": 5.6, "mean_absolute_difference_in_changes_between_members_as_percent_of_their_mean_size": 11.1}, "rev-vdW-DF2 against r²SCAN+rVV10": {"on_each_member's_sign": {"agree": 2, "disagree": 0}, "on_each_pair's_order": {"agree": 1, "disagree": 0}, "mean_difference": -0.125, "mean_absolute_difference_as_percent_of_the_mean_size": 8.3, "mean_absolute_difference_in_changes_between_members_as_percent_of_their_mean_size": 55.6}, "RPBE against r²SCAN+rVV10": {"on_each_member's_sign": {"agree": 2, "disagree": 0}, "on_each_pair's_order": {"agree": 1, "disagree": 0}, "mean_difference": -0.265, "mean_absolute_difference_as_percent_of_the_mean_size": 17.6, "mean_absolute_difference_in_changes_between_members_as_percent_of_their_mean_size": 11.1}}}]}